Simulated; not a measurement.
{"material": "amorphous Hf₉₅Zr₅ oxide", "nominal_atomic_percent": {"Hf": 31.67, "O": 66.67, "Zr": 1.67}, "how_its_cells_were_made": "The learned potential PET-MAD-S 1.6 cooled 6 melts of about 99 atoms (starting temperature 4200 to 4500 K) at 93 to 290 K/ps, with its pressure corrected to DFT's, to 45% of their starting temperature, and then to 300 K in a few ps. VASP, in r²SCAN+rVV10 without spin, then relaxed each glass's atoms and volume at 0 K. Springs kept the hot anions from pairing. So fast a quench leaves more disorder than a real glass has, and the composition may really crystallise or unmix.", "cells": 6, "density": {"method": "The volume that VASP's r²SCAN+rVV10 gave after the learned potential's quench.", "known_error": "It was 4% from the measured density (root mean square) in 45 oxide glasses and dense films.", "g_per_cm3": 9.33}, "thermal_conductivity": {"method": "Calculated by the harmonic theory of Allen and Feldman, in r²SCAN+rVV10 without spin, by our plane-wave PAW DFT code. That relaxed each cell's atoms again at its volume, to 0.003 eV/Å, and found its force constants by perturbation theory, at 500 eV and Γ. They were interpolated to 4×4×4 wavevectors, with the long-ranged forces of the Born charges. A mode's diffusivity sums its couplings to the others by the heat flux, and we gave that sum's delta function a Gaussian's standard deviation of 1.1 to 1.2 meV, which is four spacings of the lower half of the modes. The modes have Bose–Einstein statistics, and the structure is frozen at every temperature. Anharmonicity, the long free paths of sound waves, any electrons' heat and a film's interfaces are left out.", "known_error": "It usually reads low, and it failed its check on films. For about 55 bulk oxide glasses at room temperature, it gave a median 0.8 of the measured value, and 0.65 to 1.1 for eight in ten. About a quarter of those were measured as diffusivities, which we multiplied by our own heat capacities. For 19 oxide and nitride films the median was 0.8 too, but that range was 0.5 to 1.6, and it predicted the changes between one laboratory's films no better than assuming none. In–Zn and In–Ga–Zn oxides read 0.45 to 0.75, and no oxide of Hf or Zr could be checked. Other temperatures are nearly unchecked, and the cold values can be much lower still, as Si₃N₄'s was at 100 K.", "numerical_tests": "In tests on three to fourteen oxide cells each, other k-points, a higher cutoff or HSE06 moved the value at 300 K by under 2%. Twice the atoms moved Al₂O₃'s by 2%, and SiO₂'s by −1 ± 8%. VASP's force constants, with our own sum, agreed within 3% in two cells.", "cautions": ["Some of these results are doubtful; see the notes after them."], "at_300_k_w_per_m_k": 0.875, "its_standard_error_over_the_cells": 0.02, "by_cell_at_300_k_w_per_m_k": {"1": 0.879, "2": 0.894, "3": 0.874, "4": 0.898, "5": 0.797, "6": 0.907}, "thermal_diffusivity_at_300_k_mm2_per_s": 0.341, "by_temperature_w_per_m_k": {"100 K": 0.423, "150 K": 0.587, "200 K": 0.714, "250 K": 0.808, "300 K": 0.875, "400 K": 0.959, "500 K": 1.01, "600 K": 1.03}, "notes_on_the_results": {"cautions": ["In cell 6, some interpolated modes away from Γ are imaginary, and are left out."]}}, "minimum_thermal_conductivity": {"method": "Cahill and Pohl's formula, for comparison, with the speeds of sound from Voigt's averages of VASP's r²SCAN+rVV10 elastic constants. For those a learned potential proposed how the ions follow a strain.", "known_error": "For about 75 oxides and nitrides, the value at 300 K was a median 1.0 times the measured one, and 0.7 to 1.6 for eight in ten. Such cells' Young's moduli average about a fifth under the measured ones, so the speeds are probably a tenth low.", "longitudinal_and_transverse_speeds_km_per_s": [4.72, 2.43], "at_300_k_w_per_m_k": 0.91, "at_high_temperature_w_per_m_k": 1.0}, "thermodynamics": {"method": "Our harmonic sums over the same r²SCAN+rVV10 modes of our DFT code, at constant volume.", "known_error": "They weren't checked against measurements. They leave out anharmonicity, expansion, the glass transition and the configurational entropy.", "heat_capacity_j_per_g_k": {"100 K": 0.116, "150 K": 0.172, "200 K": 0.217, "250 K": 0.25, "300 K": 0.275, "400 K": 0.306, "500 K": 0.324, "600 K": 0.335}, "vibrational_entropy_at_300_k_j_per_k_and_mole_of_atoms": 20.3, "zero_point_energy_mev_per_atom": 67.6}, "vibrations": {"method": "Our sums over the same harmonic r²SCAN+rVV10 modes and Allen–Feldman diffusivities of our DFT code, with the cells pooled. A participation ratio is 1 where all atoms share a mode's energy equally.", "known_error": "They weren't checked against measurements. In four cells of various glasses, VASP's wavenumbers agreed within about 5 cm⁻¹ (root mean square). So small a cell describes the lowest band poorly, and overstates a localised mode's participation ratio.", "columns": ["per cent of the modes", "their mean diffusivity in mm²/s", "per cent of the conductivity at 300 K", "their mean participation ratio at Γ", "per cent of the infrared intensity at Γ, by the Born charges of every cell"], "by_wavenumber_per_cm": {"0 to 50": [1.9, 0.789, 5.8, 0.18, 0.2], "50 to 100": [8.1, 0.468, 14.5, 0.24, 0.7], "100 to 150": [10.4, 0.391, 15.2, 0.26, 1.2], "150 to 200": [9.1, 0.34, 11.3, 0.32, 3.0], "200 to 250": [8.2, 0.246, 7.1, 0.35, 5.2], "250 to 300": [6.7, 0.267, 6.0, 0.34, 13.3], "300 to 350": [6.6, 0.311, 6.5, 0.34, 16.6], "350 to 400": [6.8, 0.319, 6.5, 0.35, 13.4], "400 to 450": [6.8, 0.342, 6.4, 0.35, 13.3], "450 to 500": [7.0, 0.325, 5.9, 0.33, 9.9], "500 to 550": [6.4, 0.303, 4.6, 0.31, 7.8], "550 to 600": [5.8, 0.285, 3.5, 0.29, 5.5], "600 to 650": [4.3, 0.299, 2.5, 0.27, 3.3], "650 to 700": [3.6, 0.312, 1.9, 0.27, 2.2], "700 to 750": [3.7, 0.274, 1.6, 0.24, 1.7], "750 to 800": [2.7, 0.175, 0.7, 0.17, 1.6], "800 to 850": [1.6, 0.074, 0.1, 0.09, 0.8], "850 to 900": [0.3, 0.068, 0.0, 0.03, 0.4]}}, "dielectric_response": {"method": "Perturbation theory in r²SCAN+rVV10 by our DFT code, on a shifted 2×2×2 mesh, with the ions' part from the harmonic modes at Γ. One soft mode can dominate that part in a cell, so these are medians over every cell.", "known_error": "These weren't themselves checked against measurements. In 356 oxide cells both constants were a median 2% above those of a method in VASP, whose static constant erred by about 25% against measured oxides. That one was 1.6 to 1.8 times too high for five of nine films with much La or Zr, and only 0.4 to 0.6 of the four highest measured constants, those of Nb₂O₅, SrTa₂O₆, LaLuO₃ and a bismuth borate.", "electronic_dielectric_constant": 4.43, "static_dielectric_constant": 20.2, "mean_born_charges_e": {"Hf": 5.0, "O": -2.5, "Zr": 5.08}}, "notes_on_the_results": {"remarks": ["1 of the 6 melts showed Bragg peaks at first, and ended amorphous only when cooled again, faster."]}, "run_times": ["r²SCAN+rVV10 relaxation, perturbation theory with a field and Allen–Feldman sums in our DFT code, 6 runs (99 atoms): 864 to 1,053 s each on 16 vCPUs (AMD EPYC)."]}